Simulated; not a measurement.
{"formula": "Ba2Au6Sn3", "space_group": "P-62m", "property": "Mössbauer parameters", "of": {"nucleus": "119Sn"}, "method": {"name": "r²SCAN", "program": "dft", "known_error": "In our tests its isomer shifts missed 27 measured ones by 0.12 mm/s on average, and its splittings were typically a quarter off, and too large for tin(II)."}, "notes": ["The parameters are for atoms at rest. Velocities are for the γ ray of 23.87 keV. The splitting has the sign of eQVzz, for the excited level's tabulated quadrupole moment Q of −132 mb (Stone, IAEA, INDC(NDS)-0833, 2021).", "The isomer shift is against CaSnO₃ or SnO₂, from the density at the nucleus by a straight line that is fitted to the measured shifts of 27 sites. How well it ranks similar crystals hasn't been tested.", "Spin–orbit coupling is left out, which can move the gradients at and beside Au and Sn. In our tests it moved some heavy elements' by next to nothing, and Bi's in Bi₂Se₃ by over half."], "structure": {"cell": {"a": 8.245, "c": 4.956}, "sites": [["Ba", "2c", "1/3", "2/3", 0], ["Au", "3f", 0.1977, 0, 0], ["Au", "3g", 0.6592, 0, 0.5], ["Sn", "3g", 0.3282, 0, 0.5]], "relaxed_in": "r²SCAN", "starting_structure": "a calculated one from the Alexandria database"}, "values": {"sites": {"Sn": {"isomer_shift_mm_per_s": 1.89, "quadrupole_splitting_mm_per_s": 0.48, "Vzz_1e21_V_per_m2": -5.39, "asymmetry": 0.67, "Vzz_axis": "at right angles to c"}}}, "ground_state": {"method": "r²SCAN", "program": "dft", "energy_above_hull_meV_per_atom": 55, "magnetic_order": "none"}, "notes_on_the_results": {"notes": ["At Sn, a coarser mesh of k-points changes the quadrupole splitting by 0.06 mm/s.", "By Löwdin's projections, Sn's valence shell holds 1.51 s and 3.02 p electrons, of which the p orbital along the axis of Vzz holds 1.06 electrons, and the two across it 0.98 each on average. These counts move charge from anions to cations, so they compare only between sites with like neighbours, and to about 0.03 electron. In our tests an imbalance of under 0.2 electron followed the gradient poorly. In a few test crystals an s electron was worth about +3.6 mm/s of shift, and a p electron −0.4."]}, "run_times": {"this_property": ["r²SCAN single point with electric field gradients (11 atoms, 832 k-points): 11 s on 16 vCPUs (AMD EPYC).", "r²SCAN single point with electric field gradients (11 atoms, 360 k-points): 46 s on 4 vCPUs (Intel Xeon).", "r²SCAN single point (11 atoms, 360 k-points): 2.0 min on 4 vCPUs (Intel Xeon).", "Together these used 14 vCPU-minutes."]}}